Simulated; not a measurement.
{"formula": "Nb2VRh", "space_group": "Ama2", "property": "Bader charges", "method": {"name": "r²SCAN, with Bader's analysis of the density", "program": "our DFT code", "known_error": "In our tests on over 100 crystals, our DFT code's and VASP's mean charges of an element differed by 0.01 e in the median, and by about 0.3 e at most, in perchlorates, where our DFT code's match a calculation with all the electrons."}, "notes": ["Sites are numbered by element in the order of the structure's list, and are given only where an element's atoms differ by 0.05 e or more.", "A Bader charge is not an oxidation state: in a salt it's usually smaller, and in an alloy it also counts how the atoms share the space.", "Our own script averages the atoms' charges, and gives any maximum of the density on a bond between two like atoms of a non-metal or metalloid to those atoms.", "Electrons between the atoms, as in an electride, count as an atom's unless the density has a maximum there."], "values": {"mean_charges_e": {"Nb": 0.6, "V": 0.68, "Rh": -1.87}, "charges_of_unlike_sites_e": {"Nb1": 0.63, "Nb2": 0.56}, "mean_basin_volumes_Å3": {"Nb": 15.3, "V": 11.8, "Rh": 21.2}}, "structure": {"cell": {"a": 5.065, "b": 7.095, "c": 7.073}, "sites": [["Nb", "4a", 0, 0, 0], ["Nb", "4b", 0.25, 0.1244, 0.3828], ["V", "4b", 0.25, 0.3759, 0.1313], ["Rh", "4b", 0.25, 0.248, 0.7541]], "relaxed_in": "r²SCAN", "starting_structure": "a calculated one from the Open Quantum Materials Database"}, "ground_state": {"method": "r²SCAN", "program": "our DFT code", "energy_above_hull_meV_per_atom": 44, "magnetic_order": "none"}, "run_times": {"this_property": ["Our DFT code, r²SCAN single point with Bader charges (8 atoms, 700 k-points): 58 s on 4 vCPUs (AMD EPYC)."]}}